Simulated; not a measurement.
{"material": "amorphous In₂O₃", "defect": "Ru in place of In", "method": "These results are calculated by density functional theory, in the hybrid HSE06 unless a key names another functional. The film is modelled by 6 periodic cells, with no surface, which were chosen from 8 for a low energy and a wide gap. First the learned potential PET-MAD-S 1.6 quenched them from the melt at about 60 K/ps, with springs to keep hot anions from pairing. r²SCAN then aged each by keeping whichever of over 100 local disturbances lowered it, and r²SCAN+rVV10 relaxed it to zero stress. Plain r²SCAN then relaxed its atoms once more. Each site is a random In atom of a cell. The film only relaxes about the defect, and isn't melted or annealed with it, so an impurity that was there during growth may be bonded otherwise. Our plane-wave PAW DFT code relaxed each charge at fixed volume and spin, first in r²SCAN (500 eV) from distorted starts and from the neighbouring charges' structures, and then in HSE06 (450 eV) from the best of those, at the k-point (¼, ¼, ¼), with Γ too for the band edges. Spin–orbit coupling and zero-point motion are left out. Charged cells have Kumagai and Oba's correction, and vertical levels that of Gake et al., both in our own code, with the film's dielectric constants from perturbation theory in r²SCAN, at Γ in one to three of its cells.", "known_error": "In our tests, mostly on vacancies, H and main-group guests in oxides and nitrides, a site's thermodynamic level in HSE06 moved by 0.05 eV in VASP at the same structures (root mean square), by 0.2 in a cell four times as large, and by 0.2 with 60% more starts, which moved a mean of six sites by 0.1. Most hardly moved, and a few by 1 eV or more. Those starts moved HSE06's vertical levels by 0.4 eV, and formation energies in both HSE06 and r²SCAN by 0.2, apart from two sites in Si₃N₄. Where we compared them, HSE06's gaps of such cells lay from about 1.5 eV under measured ones (SiO₂ and AlN) to about 1 over (Nb₂O₅), so whether a level near an edge is in a real film's gap isn't settled.", "check_against_measurements": "In HSE06, eleven vertical levels in amorphous oxides were 0.9 eV from measured absorption, photoemission and detrapping energies (root mean square), which misses our bar of 0.6, though an absorption also has the attraction that these leave out. The error in a change was 1.2 eV, against 2.1 for predicting none. HSE06's thermodynamic levels in two silicate glasses failed against redox potentials in melts: under 80% of pairs were in order, and changes were worse than predicting none. A melt compensates each charge and these cells don't, and the errors follow the defect's charge, by about 1 eV for each unit.", "definitions": "A level is the Fermi level at which two relaxed charges are equal in energy, whatever barrier lies between them. A vertical level keeps the atoms of its first charge, and has no attraction between electron and hole. Each method's edges are its own highest filled and lowest empty levels of the same cell with nothing added. They can be tail states, and they and the film's own traps can lie on the miscoordinated atoms that a fast quench leaves. U is the level at which a charge gains an electron less that at which it loses one. It is given only at sites where every carrier is on or beside the defect, and the spin on the Ru changes in both steps with no bond between anions made or broken, so its mean needn't be the difference of the mean levels. A carrier counts as spread if under about half of it lies in a sphere of 15 atoms' volume. So small a cell can't hold a shallow, hydrogen-like state. A state with no unpaired electron is spin-restricted. Each method has its own state of each charge, which is the lowest that it found, except that one with a spread carrier has to be 0.7 eV lower to count, and one with a carrier trapped elsewhere 0.5 eV. Charges that weren't tried can be lower, as the film itself can trap further carriers. A bond is any contact within 0.45 Å of the covalent radii's sum that no third atom bridges at over 80°. Formation energies have the Fermi level at the method's own valence edge, and exchange atoms with hcp Ru and tetragonal In. They leave out what the glass itself gained, where undoing the defect shows a gain. If the Ru held all the change, its formal valence would be the charge plus 3. An atom's spin or share is that in its Voronoi cell.", "charges_tried": ["+3", "+2", "+1", "0", "−1"], "site": "5 of 6", "place_angstrom": [4.69, 6.57, 4.82], "bonds_of_the_In_that_was_there_in_r2scan": "O at 2.02, O at 2.04, O at 2.11, O at 2.13, O at 2.31 Å", "the_host_cells_atoms_by_number_of_bonds_in_r2scan": {"In": {"4": 1, "5": 16, "6": 25}, "O": {"3": 18, "4": 45}}, "structure_before_relaxing_made_from_the_r2scan_host": {"lattice_angstrom": [[11.082, 0.088, -0.515], [0.084, 11.219, 0.023], [-0.516, 0.017, 11.372]], "positions_angstrom": {"In1": [3.21, 7.1, 1.6], "In2": [7.76, 7.06, 2.15], "In3": [7.23, 2.77, 7.62], "In4": [1.59, 1.68, 11.07], "In5": [4.67, 5.06, 7.81], "In6": [4.17, 2.0, 8.85], "In7": [0.44, 5.51, 0.31], "In8": [-0.03, 9.4, 11.03], "In9": [6.62, 4.74, 10.38], "In10": [10.27, 2.87, 4.94], "In11": [2.03, 4.19, 6.14], "In12": [7.79, 0.8, 4.27], "In13": [5.88, 9.59, 2.87], "In14": [7.46, 8.31, 5.59], "In15": [10.37, 0.81, 7.76], "In16": [8.93, 3.39, 1.87], "In17": [9.41, 5.43, 7.63], "In18": [0.04, 0.72, 2.55], "In19": [10.26, 8.63, 7.57], "In20": [7.61, 4.67, 4.9], "In21": [3.17, 10.27, 1.17], "In22": [5.38, -0.2, 6.3], "In23": [1.41, 6.4, 8.99], "In24": [2.42, 9.97, 8.76], "In25": [5.77, 4.24, 2.2], "In26": [1.27, 4.18, 2.99], "In27": [5.88, 1.47, 0.74], "In28": [9.35, 2.78, 10.25], "In29": [10.54, 6.9, 4.77], "In30": [8.58, 10.85, 1.21], "In31": [5.67, 8.15, 8.27], "In32": [0.11, 8.11, 2.44], "In33": [7.49, 10.87, 8.99], "In34": [2.67, 9.39, 4.57], "In35": [10.71, 10.42, 4.84], "In36": [3.27, 1.39, 3.31], "In37": [5.89, 9.52, -0.27], "In38": [2.15, 0.8, 6.39], "In39": [2.9, 4.56, 11.06], "In40": [8.24, 7.45, 10.25], "In41": [4.92, 3.01, 5.35], "O42": [6.7, 10.21, 4.72], "O43": [1.82, 8.74, 1.4], "O44": [0.97, 8.45, 9.26], "O45": [10.6, 10.17, 0.95], "O46": [9.93, 4.34, 0.31], "O47": [9.5, 8.92, 5.66], "O48": [8.37, 2.82, 3.85], "O49": [9.68, 10.19, 8.94], "O50": [6.86, 9.66, 7.29], "O51": [3.96, 1.11, 5.29], "O52": [8.23, 4.2, 9.09], "O53": [4.55, 5.49, 1.16], "O54": [7.71, 6.32, 0.2], "O55": [0.66, 10.52, 7.33], "O56": [10.6, 7.63, -0.2], "O57": [1.55, 10.74, 10.7], "O58": [6.84, 0.37, 2.34], "O59": [4.86, 2.38, 2.39], "O60": [2.57, 0.8, 8.45], "O61": [7.72, 5.04, 2.74], "O62": [6.73, 0.17, 10.93], "O63": [2.75, 3.33, 4.2], "O64": [5.63, 3.45, 9.09], "O65": [1.21, 6.13, 2.27], "O66": [6.93, 8.95, 9.85], "O67": [3.42, 7.65, 3.67], "O68": [1.97, 0.9, 1.71], "O69": [6.42, 7.64, 3.71], "O70": [8.74, 7.32, 8.28], "O71": [9.57, 11.17, 3.2], "O72": [7.42, 9.04, 1.39], "O73": [0.33, 4.84, 4.98], "O74": [9.01, 3.77, 6.41], "O75": [10.92, 2.77, 2.84], "O76": [11.05, 2.01, 9.34], "O77": [1.33, 0.1, 4.44], "O78": [5.76, 7.34, 6.39], "O79": [4.69, 11.21, 0.14], "O80": [4.67, 8.66, 1.22], "O81": [0.08, 6.66, 7.31], "O82": [2.88, 4.98, 8.99], "O83": [5.43, 4.7, 4.19], "O84": [6.99, 3.3, 0.66], "O85": [9.53, 1.6, 0.71], "O86": [5.79, 12.0, 8.19], "O87": [5.74, 6.25, 9.14], "O88": [3.49, 2.55, 10.79], "O89": [9.59, 0.9, 5.74], "O90": [1.75, 3.68, 0.8], "O91": [9.65, 7.33, 2.91], "O92": [4.15, 9.03, 9.37], "O93": [0.89, 2.47, 6.62], "O94": [6.27, 4.3, 6.54], "O95": [0.7, 8.58, 4.52], "O96": [3.92, 10.51, 3.19], "O97": [3.43, 9.99, 6.46], "O98": [1.84, 6.4, 11.13], "O99": [6.57, 1.68, 5.75], "O100": [8.49, 1.46, 8.64], "O101": [3.35, 5.79, 6.27], "O102": [3.7, 3.16, 7.07], "O103": [-0.19, 5.17, 9.62], "O104": [8.58, 6.38, 5.56], "Ru105": [4.69, 6.57, 4.82]}}, "gap_in_hse06_ev": 2.21, "gap_in_r2scan_ev": 1.24, "levels": [{"charges": "+3/+2", "above_valence_edge_in_hse06_ev": 0.37, "below_conduction_edge_in_hse06_ev": 1.84, "above_valence_edge_in_r2scan_ev": -0.15}, {"charges": "+2/+1", "above_valence_edge_in_hse06_ev": 1.84, "below_conduction_edge_in_hse06_ev": 0.37, "above_valence_edge_in_r2scan_ev": 1.41}, {"charges": "+1/0", "above_valence_edge_in_hse06_ev": 2.95, "below_conduction_edge_in_hse06_ev": -0.74, "above_valence_edge_in_r2scan_ev": 2.35, "notes_on_hse06": ["Here it lies above the conduction edge, so charge 0 is at best metastable."]}, {"charges": "0/−1", "above_valence_edge_in_hse06_ev": 2.77, "below_conduction_edge_in_hse06_ev": -0.56, "above_valence_edge_in_r2scan_ev": 1.86, "notes_on_hse06": ["Here it lies above the conduction edge, so charge −1 is at best metastable."]}, {"charges": "+1/−1", "above_valence_edge_in_hse06_ev": 2.86, "below_conduction_edge_in_hse06_ev": -0.65, "above_valence_edge_in_r2scan_ev": 2.1, "notes_on_hse06": ["Here it lies above the conduction edge, so charge −1 is at best metastable."]}], "vertical_levels": [{"from_charge": "+3", "to_charge": "+2", "above_valence_edge_in_hse06_ev": 1.72, "below_conduction_edge_in_hse06_ev": 0.5}, {"from_charge": "+2", "to_charge": "+3", "above_valence_edge_in_hse06_ev": -0.59, "below_conduction_edge_in_hse06_ev": 2.8, "notes_on_hse06": ["Here it lies within the valence band."]}, {"from_charge": "+2", "to_charge": "+1", "above_valence_edge_in_hse06_ev": 2.59, "below_conduction_edge_in_hse06_ev": -0.38, "notes_on_hse06": ["Here it lies within the conduction band."]}, {"from_charge": "+1", "to_charge": "+2", "above_valence_edge_in_hse06_ev": 0.96, "below_conduction_edge_in_hse06_ev": 1.25}, {"from_charge": "0", "to_charge": "+1", "above_valence_edge_in_hse06_ev": 1.46, "below_conduction_edge_in_hse06_ev": 0.75}, {"from_charge": "−1", "to_charge": "0", "above_valence_edge_in_hse06_ev": 1.58, "below_conduction_edge_in_hse06_ev": 0.63}], "u_by_charge_in_hse06_ev": {"+2": 1.47, "+1": 1.11, "0": -0.18}, "states_in_hse06": [{"charge": "+3", "unpaired_electrons": 2, "carriers": "on or beside the defect", "lowest_of_the_charges_tried_at_fermi_levels": "below 0.37 eV", "formation_energy_in_r2scan_ev": -0.43, "correction_included_in_hse06_ev": 1.03, "bonds_of_the_added_Ru": "O at 1.74, O at 1.75, O at 1.77, O at 1.91, O at 2.08 Å", "atoms_with_most_spin": [{"atom": "Ru105", "spin": 1.23}, {"atom": "O67", "spin": 0.22, "from_the_added_atom_angstrom": 1.7, "bonds": "Ru at 1.75, In at 2.24 Å"}, {"atom": "O101", "spin": 0.17, "from_the_added_atom_angstrom": 1.9, "bonds": "Ru at 1.91, In at 2.20, In at 2.23 Å"}, {"atom": "O83", "spin": 0.16, "from_the_added_atom_angstrom": 1.7, "bonds": "Ru at 1.74, In at 2.20 Å"}], "other_minima": [{"uncorrected_energy_over_this_in_hse06_ev": 0.15, "unpaired_electrons": 2}, {"uncorrected_energy_over_this_in_hse06_ev": 0.21, "unpaired_electrons": 4, "carriers": "some trapped elsewhere in the film"}], "unpaired_electrons_tried_in_either_method": [0, 2, 4], "starts": {"HSE06": 3, "r²SCAN": 15}, "largest_force_ev_per_angstrom": 0.015, "relaxed_positions_of_atoms_that_moved_over_0.15_angstrom": {"In1": [3.2, 7.07, 1.43], "In3": [7.34, 2.85, 7.51], "In20": [7.76, 4.74, 4.87], "In34": [2.6, 9.51, 4.73], "In38": [2.09, 0.9, 6.48], "In41": [4.98, 2.88, 5.21], "O50": [6.79, 9.49, 7.28], "O59": [5.07, 2.48, 3.02], "O61": [7.54, 5.06, 2.78], "O64": [5.7, 3.43, 8.93], "O67": [3.52, 7.63, 3.94], "O69": [6.24, 7.62, 3.78], "O78": [5.58, 7.34, 6.22], "O79": [4.74, 11.22, 0.42], "O82": [2.93, 5.08, 8.87], "O83": [5.03, 5.16, 4.07], "O86": [5.66, 11.74, 8.3], "O87": [5.84, 6.2, 8.92], "O94": [6.25, 4.28, 6.23], "O97": [3.45, 9.89, 6.59], "O101": [3.49, 5.91, 6.07], "O102": [3.75, 3.24, 6.94]}}, {"charge": "+2", "unpaired_electrons": 3, "carriers": "on or beside the defect", "lowest_of_the_charges_tried_at_fermi_levels": "above 0.37 eV and below 1.84 eV", "formation_energy_in_r2scan_ev": -0.59, "correction_included_in_hse06_ev": 0.45, "bonds_of_the_added_Ru": "O at 1.83, O at 1.91, O at 1.91, O at 1.95, O at 2.09, O at 2.11 Å", "atoms_with_most_spin": [{"atom": "Ru105", "spin": 2.04}, {"atom": "O67", "spin": 0.24, "from_the_added_atom_angstrom": 1.8, "bonds": "Ru at 1.83, In at 2.06, In at 2.43 Å"}, {"atom": "O78", "spin": 0.2, "from_the_added_atom_angstrom": 1.9, "bonds": "Ru at 1.91, In at 2.21, In at 2.22 Å"}, {"atom": "O83", "spin": 0.15, "from_the_added_atom_angstrom": 2.0, "bonds": "Ru at 1.95, In at 2.11, In at 2.17 Å"}], "unpaired_electrons_tried_in_either_method": [1, 3], "starts": {"HSE06": 1, "r²SCAN": 13}, "largest_force_ev_per_angstrom": 0.045, "relaxed_positions_of_atoms_that_moved_over_0.15_angstrom": {"In5": [4.64, 5.15, 7.51], "In6": [4.23, 2.07, 8.65], "In9": [6.42, 4.8, 10.31], "In20": [7.77, 4.72, 4.77], "In25": [5.67, 4.35, 1.97], "In34": [2.63, 9.46, 4.7], "In39": [2.93, 4.52, 10.75], "In41": [4.86, 2.97, 5.0], "O46": [10.15, 4.25, 0.42], "O53": [5.2, 5.17, 0.16], "O54": [7.84, 6.26, 0.14], "O59": [5.01, 2.51, 2.76], "O61": [7.52, 5.04, 2.69], "O64": [5.69, 3.56, 8.67], "O67": [3.64, 7.85, 3.91], "O74": [8.86, 3.84, 6.43], "O78": [5.48, 7.48, 6.17], "O79": [4.75, 11.21, 0.39], "O82": [2.84, 5.11, 8.67], "O83": [4.37, 5.69, 2.95], "O87": [5.84, 6.23, 8.76], "O88": [3.53, 2.5, 10.59], "O90": [1.93, 3.67, 0.73], "O94": [5.77, 4.87, 5.28], "O99": [6.59, 1.96, 5.72], "O101": [3.42, 5.87, 5.82], "O102": [3.78, 3.3, 6.83], "Ru105": [4.75, 6.58, 4.64]}}, {"charge": "+1", "unpaired_electrons": 2, "carriers": "on or beside the defect", "lowest_of_the_charges_tried_at_fermi_levels": "above 1.84 eV", "formation_energy_in_r2scan_ev": 0.82, "correction_included_in_hse06_ev": 0.12, "bonds_of_the_added_Ru": "O at 1.92, O at 1.94, O at 1.96, O at 2.02, O at 2.12, O at 2.12 Å", "atoms_with_most_spin": [{"atom": "Ru105", "spin": 1.53}, {"atom": "O78", "spin": 0.18, "from_the_added_atom_angstrom": 1.9, "bonds": "Ru at 1.92, In at 2.17, In at 2.19 Å"}, {"atom": "O83", "spin": 0.14, "from_the_added_atom_angstrom": 2.0, "bonds": "Ru at 1.96, In at 2.10, In at 2.16 Å"}], "other_minima": [{"uncorrected_energy_over_this_in_hse06_ev": 0.63, "unpaired_electrons": 4}, {"uncorrected_energy_over_this_in_hse06_ev": 0.65, "unpaired_electrons": 2}], "unpaired_electrons_tried_in_either_method": [0, 2, 4], "starts": {"HSE06": 3, "r²SCAN": 19}, "largest_force_ev_per_angstrom": 0.048, "relaxed_positions_of_atoms_that_moved_over_0.15_angstrom": {"In5": [4.62, 5.15, 7.5], "In6": [4.21, 2.07, 8.66], "In9": [6.41, 4.8, 10.31], "In11": [2.05, 4.25, 5.99], "In13": [5.71, 9.44, 2.97], "In20": [7.77, 4.73, 4.78], "In25": [5.66, 4.36, 1.99], "In39": [2.93, 4.54, 10.79], "In41": [4.86, 2.94, 5.03], "O46": [10.15, 4.25, 0.44], "O53": [5.21, 5.18, 0.17], "O54": [7.86, 6.25, 0.14], "O59": [5.01, 2.52, 2.77], "O61": [7.53, 5.02, 2.7], "O64": [5.69, 3.56, 8.67], "O67": [3.85, 8.01, 3.83], "O74": [8.86, 3.83, 6.45], "O78": [5.55, 7.46, 6.19], "O79": [4.73, 11.25, 0.32], "O82": [2.85, 5.1, 8.72], "O83": [4.35, 5.68, 2.97], "O87": [5.82, 6.22, 8.78], "O88": [3.5, 2.53, 10.59], "O90": [1.92, 3.69, 0.75], "O94": [5.78, 4.8, 5.36], "O99": [6.58, 1.88, 5.75], "O101": [3.38, 5.89, 5.9], "O102": [3.77, 3.26, 6.85], "Ru105": [4.83, 6.55, 4.66]}}, {"charge": "0", "unpaired_electrons": 3, "carriers": "on or beside the defect", "formation_energy_in_r2scan_ev": 3.17, "bonds_of_the_added_Ru": "O at 1.91, O at 1.95, O at 2.04, O at 2.16, O at 2.36 Å", "atoms_with_most_spin": [{"atom": "Ru105", "spin": 2.33}, {"atom": "O67", "spin": 0.24, "from_the_added_atom_angstrom": 1.9, "bonds": "Ru at 1.91, In at 2.15, In at 2.16 Å"}, {"atom": "O78", "spin": 0.18, "from_the_added_atom_angstrom": 1.9, "bonds": "Ru at 1.95, In at 2.10, In at 2.17 Å"}, {"atom": "O83", "spin": 0.1, "from_the_added_atom_angstrom": 2.4, "bonds": "In at 2.05, In at 2.07, In at 2.23, Ru at 2.36 Å"}], "other_minima": [{"uncorrected_energy_over_this_in_hse06_ev": 0.28, "unpaired_electrons": 3}, {"uncorrected_energy_over_this_in_hse06_ev": 0.79, "unpaired_electrons": 5}], "unpaired_electrons_tried_in_either_method": [1, 3, 5], "starts": {"HSE06": 3, "r²SCAN": 19}, "largest_force_ev_per_angstrom": 0.018, "relaxed_positions_of_atoms_that_moved_over_0.15_angstrom": {"In11": [2.13, 4.26, 5.97], "O67": [3.38, 7.5, 3.66], "O78": [5.84, 7.15, 6.41], "O93": [0.99, 2.55, 6.5], "O101": [3.44, 5.9, 6.19], "Ru105": [4.7, 6.81, 4.87]}}, {"charge": "−1", "unpaired_electrons": 2, "carriers": "on or beside the defect", "formation_energy_in_r2scan_ev": 5.03, "correction_included_in_hse06_ev": 0.05, "bonds_of_the_added_Ru": "O at 1.89, O at 1.95, O at 2.04, O at 2.17, O at 2.45, In at 2.71 Å", "atoms_with_most_spin": [{"atom": "Ru105", "spin": 1.66}, {"atom": "O67", "spin": 0.23, "from_the_added_atom_angstrom": 1.9, "bonds": "Ru at 1.89, In at 2.03, In at 2.52 Å"}, {"atom": "O78", "spin": 0.17, "from_the_added_atom_angstrom": 2.0, "bonds": "Ru at 1.95, In at 2.14, In at 2.19 Å"}], "other_minima": [{"uncorrected_energy_over_this_in_hse06_ev": 0.28, "unpaired_electrons": 2, "carriers": "some away from the defect"}, {"uncorrected_energy_over_this_in_hse06_ev": 0.56, "unpaired_electrons": 4, "carriers": "some away from the defect"}], "unpaired_electrons_tried_in_either_method": [0, 2, 4], "starts": {"HSE06": 3, "r²SCAN": 20}, "largest_force_ev_per_angstrom": 0.026, "relaxed_positions_of_atoms_that_moved_over_0.15_angstrom": {"In1": [3.36, 7.0, 1.32], "In9": [6.33, 4.81, 10.51], "In25": [5.56, 4.34, 2.21], "In34": [3.01, 8.87, 4.79], "In39": [2.88, 4.43, 10.82], "O43": [1.9, 8.6, 1.35], "O53": [4.98, 5.28, 0.47], "O67": [3.94, 6.09, 3.04], "O77": [1.24, 0.27, 4.45], "O78": [5.61, 7.35, 6.26], "O79": [4.74, 11.16, 0.36], "O82": [2.84, 5.04, 8.78], "O83": [5.59, 4.51, 4.23], "O86": [5.68, 11.82, 8.27], "O88": [3.38, 2.43, 10.66], "O95": [0.89, 8.54, 4.51], "O96": [3.87, 10.34, 3.28], "O99": [6.62, 1.62, 5.89], "O101": [3.44, 5.82, 6.04], "Ru105": [4.65, 6.72, 4.68]}}]}